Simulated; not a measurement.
{"formula": "LuTaO4", "space_group": "I4_1/a", "property": "point defect", "of": {"defect": "Lu vacancy"}, "method": {"name": "r²SCAN supercell at one k-point, searched from several starting structures in PBEsol, corrected for its size, and set against HSE06's band edges", "program": "VASP 6.6.1, with our DFT code for the band edges and the permittivity, and pydefect 0.10.1 for the correction"}, "notes": ["Charges from +3 to −3 were calculated, in a supercell of 60 atoms whose images lie 9.7 Å apart. There, at one mean-value k-point, away from Γ, VASP relaxed 37 defect structures with PBEsol, and then, with r²SCAN, the best at each charge that the defect held. A relaxation stops, often at its first step in the second functional, once it is predicted to gain under 4 meV more in the first or 8 meV in the second, and that gain is counted. One that runs out of steps may have up to 50 meV left. The size correction (after Kumagai and Oba) uses a static permittivity of 16 to 25 by axis.", "The band edges are HSE06's, by our DFT code, 6.0 eV apart. Aligned by the mean electrostatic potential, HSE06's valence-band top lies 0.73 eV below r²SCAN's, and its conduction-band bottom 0.43 eV above r²SCAN's, whose gap is 4.85 eV with the supercell's settings. These values leave out spin–orbit coupling, which narrows the ground state's gap by 0.05 eV. Unless it is said below, a deep level stays put while those edges move, so its depth changes by that edge's shift.", "Only the nearest neighbours are listed, so longer bonds may be left out.", "The remaining notes are on the crystal's structure and ground state.", "In a wide-gap oxide of Ti, V, Nb, Ta, Mo or W, the gap in r²SCAN is typically 0 to 15% below the measured edge of absorption, by our tests."], "caution": "Some of these results are doubtful; see the notes after them.", "structure": {"origin_choice": 2, "cell": {"a": 5.134, "c": 10.794}, "sites": [["Lu", "4a", 0, 0.25, 0.125], ["Ta", "4b", 0, 0.25, 0.625], ["O", "16f", 0.1848, 0.0007, 0.2834]], "relaxed_in": "r²SCAN", "starting_structure": "a guess, made by putting other elements into another crystal's structure, and relaxing or resizing it with learned potentials"}, "values": {"stable_charges": null, "transition_levels": null, "formation_energy_with_fermi_level_at_valence_band_top_eV": null, "formation_energy_with_fermi_level_in_mid_gap_eV": null}, "ground_state": {"method": "r²SCAN", "program": "our DFT code", "energy_above_hull_meV_per_atom": 14, "magnetic_order": "none"}, "notes_on_the_results": {"notes": ["The defect's levels aren't settled, since at a charge of +2 the whole cell rearranged. Started from the same rearrangement, the perfect supercell gains nothing that matters in PBEsol, so the rearrangement is the defect's own, and reaches too far for this cell.", "The study goes on without counting those runs of the defect, so none of the numbers below is settled. As the Fermi level rises through the gap, the defect's charge goes from +2 to −2, then −3. (+2/−2) isn't settled: at a charge of 0, its hole might trap itself in so polar a crystal, and no distortion that would trap it was calculated. The charge of +2 may not be stable at all, since the state at a charge of 0 may lie lower. (−2/−3) lies 1.30 eV above the valence-band top and 4.71 eV below the conduction-band bottom: its hole traps itself on a pair of O that were 2.83 Å apart. That comes from the closed shell's own orbital, counted from the band edge, which avoids the self-interaction that spreads such a carrier. This level moves with that edge, so HSE06's shift is no part of its depth.", "At a charge of −3, its 8 nearest O (at first 2.29 to 2.34 Å away) move about 0.2 Å outwards. At a charge of +2, with one unpaired electron and 73% of the atoms' spin on two O, one O atom nearby moves 2.3 Å, into the empty site, and then has 2 O at 1.34 to 1.41 Å. At a charge of −2 the defect has the trapped hole. It is shared by two O, which close from 2.83 to 2.31 Å and hold 44% of its orbital each.", "Formation energy, not settled: 0.68 eV with the Fermi level in mid-gap (4.11 eV at the valence-band top and −8.33 eV at the conduction-band bottom), under the conditions of growth that favour the defect most, with a chemical potential, counted from the element at 0 K, of −8.59 eV for Lu, in equilibrium with O₂ gas at 1000 K and 1 bar and solid LuTa₃O₉ from the Materials Project. Under the conditions that favour it least, it costs 5.79 eV more. Where the energy is below zero, the defect would form until it had moved the Fermi level.", "At a charge of −2 the defect can capture an electron from the conduction-band bottom, which frees 4.71 eV. Its luminescence isn't settled, since its levels aren't, so these numbers are only for information. The atoms then move, by 6.8 amu^½ Å in mass-weighted distance, and give 1.75 eV to phonons, so the emission peaks at 2.95 eV. Of that relaxation, 0.43 eV is the correction for the cell's size, mostly for the ions' polarisation beyond it. The motion and its forces are only those within the cell. By the forces that set off that motion, the phonons' mean energy is 42 meV, and so the Huang–Rhys factor is 41. That makes the band 0.64 eV wide at half its height in the cold, and 0.78 eV at 300 K. The two states' parabolas cross 1.2 eV up, which is the classical barrier to capture without light. Any error in HSE06's gap passes into these energies.", "At a charge of +3, +2 and +1 at least one starting structure didn't settle, or rearranged the whole cell, and is left out. At a charge of −1 or above, the vacancy's holes can bond the anions around it in many ways. So further starting structures brought those anions together, or moved one towards the empty site. The most promising new structures, if any, were also relaxed in r²SCAN, and count where it finds them clearly lower. A still lower one isn't ruled out.", "These further numbers aren't settled. States at a charge of +3 and 0 aren't counted, since this method can't put a further, loosely held hole on the same footing as the trapped first one. Another state at a charge of +2 isn't counted, since the whole cell rearranged. If they are counted, then by r²SCAN's own states, at +3, +2, +1, 0, −1 and −3, without the trapped one, the metastable (0/−1) lies 0.18 eV above the valence-band top, (+3/+2) lies 0.29 eV above the valence-band top and (+2/−3) lies 1.17 eV above the valence-band top. A carrier in a wide orbital is counted from its band edge there, and moves with it from r²SCAN to HSE06. The energy of so spread a hole depends on the cell. At its one k-point, the perfect crystal's highest filled level lies 0.03 eV below the valence-band top.", "The remaining notes are on the crystal's structure and ground state.", "The crystal lies 14 meV per atom above another structure of this formula, one from the Materials Project in space group P2/c."], "on_the_method": {"known_error": "This sort of defect wasn't checked systematically, but donors' levels deeper than 0.1 eV were 0.4 eV from measured ones on average, and anion vacancies' 0.6 eV; formation energies were 0.5 eV off for Schottky and Frenkel pairs, nearly all in halides, and a like calculation of neutral oxygen vacancies was 0.8 eV off."}}, "run_times": {"this_property": ["Our DFT code, r²SCAN single point (12 atoms, 75 k-points): 9 s on 4 vCPUs (Intel Xeon).", "Our DFT code, HSE06 single point with band energies (12 atoms, 32 k-points, bands at 2 k-points): 15 s on 16 vCPUs (AMD EPYC).", "Our DFT code, r²SCAN single point with band energies (12 atoms, 128 k-points, bands at 4 k-points): 12 s on 4 vCPUs (Intel Xeon).", "Our DFT code, r²SCAN DFPT Γ-point phonons, permittivity and Born charges with their ground state (12 atoms, 75 k-points, further k-points of its own for the field's response): 17 s on 16 vCPUs (AMD EPYC).", "pydefect, finite-size charge corrections, 46 runs: 2 s each on 4 vCPUs, summing to 92 s.", "Its runs, timed or not, include those on the perfect crystal, and any on an element, but not those behind its hull of competing phases."]}}